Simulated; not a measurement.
{"formula": "SrLaInO4", "space_group": "Pca2_1", "property": "band gap", "method": {"name": "HSE06, without phonons or spin–orbit coupling, but for the values that name the coupling", "program": "dft", "known_error": "In our tests on crystals other than halides to which it gave 4 to 6 eV, HSE06 missed 14 measured band gaps by 0.4 eV on average, nearly always too narrow, and 28 edges of absorption by as much, either way."}, "values": {"band_gap_eV": 4.31, "gap_type": "direct", "valence_top_at": "Γ", "conduction_bottom_at": "Γ", "least_direct_gap_eV": 4.31, "band_gap_with_spin_orbit_eV": 4.31}, "structure": {"cell": {"a": 12.557, "b": 5.945, "c": 5.86}, "sites": [["Sr", "4a", 0.1477, 0.2067, 0], ["La", "4a", 0.146, 0.6932, 0.4808], ["In", "4a", 0.0005, 0.2461, 0.4895], ["O", "4a", 0.0281, 0.46, 0.7804], ["O", "4a", 0.0324, 0.9511, 0.69], ["O", "4a", 0.1696, 0.3008, 0.4138], ["O", "4a", 0.1744, 0.7756, 0.0823]], "relaxed_in": "r²SCAN", "starting_structure": "a calculated one from the Materials Project"}, "ground_state": {"method": "r²SCAN", "program": "dft", "energy_above_hull_meV_per_atom": 35, "band_gap_eV": 3.49, "magnetic_order": "none"}, "notes_on_the_results": {"notes": ["Spin–orbit coupling doesn't change the gap in r²SCAN on this structure, and so is taken not to change HSE06's."]}, "run_times": {"this_property": ["HSE06 single point with band energies (28 atoms, 18 k-points, bands at 7 k-points): 32 s on 16 vCPUs (AMD EPYC).", "r²SCAN+SOC single point with band energies (28 atoms, 24 k-points, with a search for the band edges over many further k-points): 3.6 min on 16 vCPUs (AMD EPYC).", "Together these used 66 vCPU-minutes.", "Of these, the runs added for a study of the band edges with spin–orbit coupling (methods run: r²SCAN+SOC) used 58 vCPU-minutes.", "A calculation may also rest on runs that weren't added for it."]}}